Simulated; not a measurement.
{"formula": "Ba4PbTi3O12", "space_group": "Im-3m", "property": "spin–orbit splittings at the band edges", "method": {"name": "r²SCAN with spin–orbit coupling", "program": "dft", "known_error": "In our tests on 11 semiconductors with no atom heavier than tellurium, r²SCAN's split-off energies were typically 5% under the measured ones (in Carrier and Wei, arXiv:cond-mat/0403409), while its gaps are usually too narrow, and its spin splittings have had only one test against measurement (Sakano et al., arXiv:1205.3005)."}, "notes": ["The bands, and so the gap, were made self-consistent with spin–orbit coupling, with no atom moved.", "The crystal has an inversion, which with time reversal keeps every level twofold, so no band's spins are split.", "The remaining notes are on the crystal's structure and ground state.", "The gap in r²SCAN is typically 20 to 30% too narrow, by our tests."], "structure": {"cell": {"a": 8.13}, "sites": [["Ba", "8c", 0.25, 0.25, 0.25], ["Pb", "2a", 0, 0, 0], ["Ti", "6b", 0, 0.5, 0.5], ["O", "12d", 0.25, 0, 0.5], ["O", "12e", 0.2628, 0, 0]], "relaxed_in": "r²SCAN", "starting_structure": "a calculated one from the Alexandria database"}, "values": {"r²SCAN_gap_without_the_coupling_eV": 1.96, "r²SCAN_gap_with_the_coupling_eV": 1.98, "valence_top_at": "H", "conduction_bottom_at": "Γ", "valence_spin_splitting_meV": 0, "valence_spin_splitting_coefficient_α_eV_Å": 0, "conduction_spin_splitting_meV": 0, "conduction_spin_splitting_coefficient_α_eV_Å": 0}, "ground_state": {"method": "r²SCAN", "program": "dft", "energy_above_hull_meV_per_atom": 20, "magnetic_order": "none"}, "notes_on_the_results": {"notes": ["Without the coupling, the valence edge at H is a threefold level. With it, the second pair of levels there lies under 1 meV lower than the first, and the third 20 meV lower. The closest fit to one threefold level has a split-off energy of 20 meV. That doesn't count as a value, since without the coupling another level lies 555 meV lower, and the coupling here may be strong enough to mingle the two.", "Without the coupling, the conduction edge isn't a threefold level that lies clear of the other bands, so it gets no split-off energy."]}, "run_times": {"this_property": ["r²SCAN+SOC single point with band energies (20 atoms, 32 k-points, with a search for the band edges over many further k-points): 12 s on 16 vCPUs (Intel Xeon)."]}}